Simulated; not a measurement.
{"formula": "Sr3Pd2Al", "space_group": "P2_1/c", "property": "relaxed structure and formation energy", "method": {"name": "r²SCAN", "program": "dft", "known_error": "On alloys and other crystals with few anions or none in our tests, it missed measured formation enthalpies by 0.05 eV per atom and volumes by 1.5% on average. Its competing phases and elements may have used any of our builds. Put on one zero, their energies agreed within 0.13 meV per atom in nine of ten, but about one magnetic run in fifty ended in another state."}, "notes": ["A learned potential took the relaxation's first steps, and DFT finished it. No distortion of lower symmetry was looked for, except any that an order of spins or orbitals brings, so the crystal may be unstable against one.", "The hull is built from a list of measured and predicted phases of these elements, in the same method. Most of those were relaxed by a learned potential and then loosely by DFT, which in a few left the potential's cell as it was.", "In our tests the cohesive energies of 22 transition metals missed by 0.4 eV per atom on average, and a compound carries its elements' errors in proportion.", "The states at the Fermi level are averaged over about 0.1 eV.", "A label such as Sr1 counts that element's sites, in the structure's order.", "The formation energy is relative to fcc Sr (ferromagnetic in r²SCAN, unlike the real metal; the moments lower that metal by about 8 meV per Sr atom), fcc Pd (ferromagnetic in r²SCAN, unlike the real metal; the moments lower that metal by about 10 meV per Pd atom) and fcc Al.", "Our list of phases has no other structure of this formula, so none was compared."], "structure": {"cell": {"a": 9.626, "b": 7.595, "c": 10.41, "beta": 114.95}, "sites": [["Sr", "4e", 0.0777, 0.1596, 0.4096], ["Sr", "4e", 0.2669, 0.5316, 0.6847], ["Sr", "4e", 0.3301, 0.0185, 0.82], ["Pd", "4e", 0.1301, 0.7383, 0.9143], ["Pd", "4e", 0.4306, 0.2029, 0.5843], ["Al", "4e", 0.398, 0.6254, 0.0358]], "relaxed_in": "r²SCAN", "before_relaxation": {"source": "a calculated one from the Alexandria database", "space_group": "P2_1/c", "cell": {"a": 9.727, "b": 7.619, "c": 10.409, "beta": 114.78}, "sites": [["Sr", "4e", 0.0766, 0.1615, 0.4096], ["Sr", "4e", 0.2695, 0.5301, 0.6878], ["Sr", "4e", 0.3296, 0.0176, 0.8201], ["Pd", "4e", 0.13, 0.7396, 0.9151], ["Pd", "4e", 0.43, 0.2026, 0.5841], ["Al", "4e", 0.3979, 0.6286, 0.0377]]}}, "values": {"formation_energy_eV_per_atom": -0.51, "energy_above_hull_meV_per_atom": 70, "cohesive_energy_eV_per_atom": 3.37, "band_gap_eV": 0.0, "states_at_fermi_level_per_eV_per_atom": 0.61, "unenhanced_sommerfeld_coefficient_mJ_per_K2_per_mol_of_atoms": 1.44, "density_g_per_cm3": 4.84, "volume_Å3_per_atom": 28.75, "magnetic_order": "none", "dimensions_of_bonding": 3, "is_polar": false, "nearest_neighbours_Å": {"Pd–Al": 2.5, "Sr–Pd": 3.06}, "neighbours": {"Sr1": "4 Pd at 3.06 to 3.29 Å, 1 Al at 3.54 Å and 7 Sr at 3.75 to 4.07 Å", "Sr2": "4 Pd at 3.10 to 3.54 Å, 3 Al (1 at 3.40, 1 at 3.52 and 1 at 3.53 Å) and 7 Sr at 3.81 to 4.11 Å", "Sr3": "4 Pd at 3.18 to 3.30 Å, 3 Al (1 at 3.46, 1 at 3.62 and 1 at 3.63 Å) and 8 Sr at 3.81 to 4.11 Å", "Pd1": "1 Al at 2.50 Å and 6 Sr at 3.06 to 3.54 Å", "Pd2": "2 Al at 2.52 and 2.54 Å (74° apart) and 6 Sr at 3.12 to 3.35 Å", "Al": "3 Pd (1 at 2.50, 1 at 2.52 and 1 at 2.54 Å), 1 Al at 3.05 Å and 7 Sr at 3.40 to 3.63 Å"}, "lowest_mixture_of_other_formulas": [{"formula": "Sr2Pd2Al", "space_group": "C2/c", "share_of_atoms": 0.722, "formation_energy_eV_per_atom": -0.692, "structure_is_by_analogy": true}, {"formula": "Sr6Pd", "space_group": "Pnma", "share_of_atoms": 0.233, "formation_energy_eV_per_atom": -0.217, "structure_is_from": "Alexandria"}, {"formula": "SrPdAl2", "space_group": "Cmcm", "share_of_atoms": 0.044, "formation_energy_eV_per_atom": -0.665, "structure_is_by_analogy": true}], "energy_above_that_mixture_meV_per_atom": 70}, "notes_on_the_results": {"notes": ["The Sr₂Pd₂Al in the mixture lies 5 meV per atom below a measured form, which is in space group Fdd2 (COD 1561386).", "No lower state came from starting with parallel spins."]}, "run_times": {"relaxation_and_ground_state": ["The learned potential PET-MAD, first guess at the structure, which DFT may not use (24 atoms): 10 s on 4 vCPUs (AMD EPYC).", "r²SCAN single point, 5 runs (24 atoms): from 12 s (60 k-points, light settings) to 55 s (150 k-points) on 16 vCPUs (Intel Xeon), summing to 3.3 min.", "r²SCAN relaxation (24 atoms, 64 k-points, 6 steps): 65 s on 16 vCPUs (Intel Xeon).", "r²SCAN single point with band energies (24 atoms, 72 k-points, bands at 120 k-points): 1.8 min on 16 vCPUs (Intel Xeon).", "Together these used 99 vCPU-minutes."]}}